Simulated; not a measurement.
{"formula": "Hf2ZnGa3", "space_group": "Cmmm", "property": "Bader charges", "method": {"name": "r²SCAN, with Bader's analysis of the density", "program": "our DFT code", "known_error": "In our tests on over 100 crystals, our DFT code's and VASP's mean charges of an element differed by 0.01 e in the median, and by about 0.3 e at most, in perchlorates, where our DFT code's match a calculation with all the electrons."}, "notes": ["Sites are numbered by element in the order of the structure's list, and are given only where an element's atoms differ by 0.05 e or more.", "A Bader charge is not an oxidation state: in a salt it's usually smaller, and in an alloy it also counts how the atoms share the space.", "Our own script averages the atoms' charges, and gives any maximum of the density on a bond between two like atoms of a non-metal or metalloid to those atoms.", "Electrons between the atoms, as in an electride, count as an atom's unless the density has a maximum there.", "The values leave out spin–orbit coupling."], "values": {"mean_charges_e": {"Hf": 1.2, "Zn": -0.33, "Ga": -0.69}, "charges_of_unlike_sites_e": {"Ga1": -0.58, "Ga2": -0.75}, "mean_basin_volumes_Å3": {"Hf": 15.3, "Zn": 16.1, "Ga": 18.4}}, "structure": {"cell": {"a": 3.918, "b": 12.67, "c": 4.108}, "sites": [["Hf", "4i", 0, 0.3452, 0], ["Zn", "2c", 0.5, 0, 0.5], ["Ga", "2a", 0, 0, 0], ["Ga", "4j", 0, 0.1742, 0.5]], "relaxed_in": "r²SCAN", "starting_structure": "a calculated one from the Alexandria database"}, "ground_state": {"method": "r²SCAN", "program": "our DFT code", "energy_above_hull_meV_per_atom": 31, "magnetic_order": "none"}, "run_times": {"this_property": ["Our DFT code, r²SCAN single point with Bader charges (6 atoms, 864 k-points): 24 s on 4 vCPUs (AMD EPYC)."]}}